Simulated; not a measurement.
{"formula": "Li2BeSiO4", "space_group": "Pc", "property": "surface energy and band edges", "of": {"face": "(0 3 2)", "terminations": ["LiO (out of Li2BeSiO2), with Li1.5Be0.5SiO2 (out of Li2BeSiO2) at 1.45 Å and O at 1.67 Å beneath it as cut", "Li0.5Be0.5 (out of Li2BeSiO2), with O at 0.22 Å, O at 1.23 Å, LiBeSiO (out of Li2BeSiO2) at 1.44 Å and O at 1.66 Å beneath it as cut"]}, "method": {"name": "r²SCAN on a slab", "program": "dft"}, "notes": ["The cut isn't flat, but goes round some atoms.", "The cut breaks 10.3 Li–O (1.93 to 1.99 Å) and 6.2 Be–O (1.65 to 1.66 Å) bonds per nm², for the two new faces together.", "The slab's two sides differ, so its energy and stress are their means, and any pair of numbers is in the order of the terminations.", "The slab is bare and stoichiometric. A learned potential (PET-OMat) chose its cut.", "The remaining notes are on the crystal's structure and ground state.", "The gap in r²SCAN is typically 20 to 30% too narrow, by our tests."], "caution": "Some of these results are doubtful; see the notes after them.", "structure": {"cell": {"a": 4.691, "b": 4.933, "c": 7.675, "beta": 127.68}, "sites": [["Li", "2a", 0, 0.1649, 0], ["Li", "2a", 0.2525, 0.3243, 0.7523], ["Be", "2a", 0.5118, 0.1792, 0.5012], ["Si", "2a", 0.7609, 0.3209, 0.2501], ["O", "2a", 0.1371, 0.3006, 0.2805], ["O", "2a", 0.4536, 0.1423, 0.0341], ["O", "2a", 0.6398, 0.361, 0.7197], ["O", "2a", 0.8272, 0.1995, 0.4697]], "relaxed_in": "r²SCAN", "starting_structure": "a calculated one from the Materials Project", "slab": {"atoms": 192, "thickness_A": 17.4, "surface_cell": {"a": 4.69, "b": 20.72, "gamma": 90.0}}}, "values": {"mean_surface_energy_J_per_m2": null, "ionisation_energy_eV": null, "electron_affinity_eV": null}, "ground_state": {"method": "r²SCAN", "program": "dft", "energy_above_hull_meV_per_atom": 0, "magnetic_order": "none"}, "notes_on_the_results": {"notes": ["Those differ slightly, which adds to the error of any difference between the runs, and can by itself fail a check.", "As cut, the slab has an electric field inside, from a polar cut or from charge that passes between its sides, and it wasn't relaxed. Another termination of this face needn't have one. Such a field tilts a slab's levels, and makes its energy depend on its thickness. So its figures are unreliable, and none is given as a value."], "on_the_method": {"known_error": "None applies, since it gives no value."}}, "run_times": {"this_property": ["The learned potential PET-OMat, first guess at the structure, which DFT may not use (16 atoms): 10 s on 4 vCPUs (AMD EPYC).", "The learned potential PET-OMat, screening and relaxations of candidate slabs, 4 runs (at most 128 atoms): from 2.6 min (1 face) to 14 min (16 faces) on 16 vCPUs (AMD EPYC), summing to 23 min.", "r²SCAN relaxation in a fixed cell, 4 runs (cell with vacuum): from 29 s (48 atoms, 12 k-points, 5 steps) to 2.4 min (160 atoms, 6 k-points, 5 steps) on 16 vCPUs (Intel Xeon), summing to 4.4 min.", "r²SCAN single point, 14 runs: from 11 s (96 atoms, 4 k-points, cell with vacuum) to 13 min (192 atoms, 36 k-points, cell with vacuum) on 16 vCPUs, summing to 29 min.", "r²SCAN single point, 5 runs: from 13 s (16 atoms, 85 k-points) to 21 s (48 atoms, 6 k-points, cell with vacuum) on 4 vCPUs (Intel Xeon), summing to 81 s.", "r²SCAN single point with band energies, 2 runs (cell with vacuum): 35 s (80 atoms, 20 k-points, bands at 29 k-points) and 2.7 min (160 atoms, 9 k-points, bands at 17 k-points) on 16 vCPUs.", "r²SCAN single point with band energies, 2 runs (16 atoms, bands at 1 k-point): 7 s (36 k-points) and 7 s (54 k-points) on 4 vCPUs (Intel Xeon).", "HSE06 single point with band energies (16 atoms, 36 k-points, bands at 2 k-points): 13 s on 16 vCPUs (Intel Xeon).", "HSE06 single point, 2 runs (cell with vacuum): 47 s (48 atoms, 6 k-points) and 5.1 min (96 atoms, 4 k-points) on 16 vCPUs (Intel Xeon).", "r²SCAN single point, 2 runs (80 atoms, cell with vacuum): 82 s (15 k-points) and 5.8 min (88 k-points) on 16 vCPUs (Intel Xeon).", "Together these used 20 vCPU-hours.", "These runs were for 5 cuts of its faces together."]}}